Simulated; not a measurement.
{"series": "Liners between Mo(110) and NiAl(110)", "what_changes": "the liner, which is one sheet, a film of about 1 nm, or a few such films", "about": "These values are gathered from the members' own records, and the series may have further members that aren't given here. A pair of members is compared in the methods that have both. The methods disagree on it if two put it in opposite orders, each by more than any stated margin, and it's otherwise too close to tell if one is within that margin. Signs are counted likewise. A percentage is null where the mean size is within the margin. Agreement between methods doesn't show that they're right.", "quantities": [{"quantity": "the specific resistance at 300 K, in fΩ m²", "methods_and_checks": ["Landauer transmission at zero bias between perfect leads, by plane-wave DFT, with every method on one structure. The value is 1/G − (1/G₁ + 1/G₂)/2, where G₁ and G₂ are the ballistic conductances of the two leads alone. This method missed its lab check. On sharp joins of 27 pairs of elemental metals, the main method differed from the resistances measured in cold, mostly sputtered multilayers by a factor of 1.8 on average, with 16 too high, and several off by over threefold. A magnet counted by a quarter of the sum of its two spins' resistances. Without the 4 pairs that mix most in those samples the mean factor was 1.6. Where two pairs' measurements differ by over 75%, it ordered them rightly 83% of the time. Through a layer of h-BN it was many orders of magnitude under the one measurement, whose transferred sheet may not have been in clean contact. We found no usable measurement for a conducting liner, a residue or a compound's join."], "members": [{"member": "4 atomic planes of Ta(110)", "note": "6:6:4 cells of Mo:Ta:NiAl, with their closest rows 0° and 16° apart and strains of up to 2.4%. The Ta is partly rebuilt, with its atoms 0.3 Å from its crystal's sites on average, and up to 1.3 Å.", "r²SCAN": 2.42, "PBEsol": 2.34, "LAK": 2.6}, {"member": "one sheet of graphene", "note": "19:26:12 cells of Mo:C:NiAl, with their closest rows (zigzag in the sheet) 5° and 8° apart and strains of up to 2.5%.", "r²SCAN": 11.9, "PBEsol": 10.2, "LAK": 13.4}], "agreement": {"margin": 0.02, "all methods": {"on_each_member's_sign": {"agree": 2, "disagree": 0}, "on_each_pair's_order": {"agree": 1, "disagree": 0}}, "PBEsol against r²SCAN": {"on_each_member's_sign": {"agree": 2, "disagree": 0}, "on_each_pair's_order": {"agree": 1, "disagree": 0}, "mean_difference": -0.89, "mean_absolute_difference_as_percent_of_the_mean_size": 12.4, "mean_absolute_difference_in_changes_between_members_as_percent_of_their_mean_size": 17.1}, "LAK against r²SCAN": {"on_each_member's_sign": {"agree": 2, "disagree": 0}, "on_each_pair's_order": {"agree": 1, "disagree": 0}, "mean_difference": 0.84, "mean_absolute_difference_as_percent_of_the_mean_size": 11.7, "mean_absolute_difference_in_changes_between_members_as_percent_of_their_mean_size": 13.9}}}, {"quantity": "the work of adhesion (the least, where several interfaces were parted), in J/m²", "methods_and_checks": ["Plane-wave DFT, at 0 K, with the other methods as single points. Works of adhesion missed our lab check, on 12 similar pairs, nearly all with Cu. Clean cells at 0 K differed from the measurements, most of which were made hot, by 99% of their size on average (10 too high)."], "members": [{"member": "4 atomic planes of Ta(110)", "note": "6:6:4 cells of Mo:Ta:NiAl, with their closest rows 0° and 16° apart and strains of up to 2.4%. The Ta is partly rebuilt, with its atoms 0.3 Å from its crystal's sites on average, and up to 1.3 Å.", "r²SCAN": 3.71, "PBEsol": 3.74, "RPBE": 3.1}, {"member": "one sheet of graphene", "note": "19:26:12 cells of Mo:C:NiAl, with their closest rows (zigzag in the sheet) 5° and 8° apart and strains of up to 2.5%.", "r²SCAN+rVV10": 0.53, "rev-vdW-DF2": 0.46, "vdW-DF-cx": 0.51}]}]}